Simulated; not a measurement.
{"formula": "Ba2ThTcO6", "space_group": "Fm-3m", "property": "refractive index and optical absorption", "method": {"name": "r²SCAN by independent particles, moved to HSE06's gap, without excitons, local fields, phonons or spin–orbit coupling", "program": "dft", "known_error": "We have no test on magnets, and in our tests on 54 other crystals with direct gaps over 1.2 eV, it missed the refractive index measured below the gap by 3% on average."}, "notes": ["In a magnet one shift for all transitions is crude, and those within an ion's own shell, which colour many such crystals, are missing. Its magnetic order, with its orbitals, has less symmetry than the given structure, and so adds to any difference between polarisations. Domains, or warmth, would average that part out.", "Spin–orbit coupling, which is left out, may change the gap and this spectrum.", "The onsets share the error of HSE06's gap. In our one test on a magnet of a 4d or 5d metal HSE06's gap was about 2 eV wider than the measured one, and in 44 magnetic insulators of 3d metals it missed by 0.7 eV on average.", "The remaining notes are on the crystal's structure and ground state.", "r²SCAN can choose the wrong magnetic order, or give one to a crystal that really has none."], "caution": "Some of these results are doubtful; see the notes after them.", "values": {"refractive_index_at_long_wavelengths": 2.13, "electronic_permittivity": 4.53, "refractive_index_at_589_nm": 2.2, "abbe_number": 21, "onset_of_direct_absorption_at_1_per_μm_eV": 3.56, "onset_above_band_gap_eV": 0.9, "onset_of_direct_absorption_at_10_per_μm_eV": 3.59, "direct_absorption_at_589_nm_per_μm": 0, "efficiency_of_an_ideal_solar_cell_0.5_μm_thick_by_direct_absorption_percent": 0.9}, "structure": {"cell": {"a": 8.585}, "sites": [["Ba", "8c", 0.25, 0.25, 0.25], ["Th", "4a", 0, 0, 0], ["Tc", "4b", 0.5, 0.5, 0.5], ["O", "24e", 0.265, 0, 0]], "relaxed_in": "r²SCAN", "starting_structure": "a calculated one from the Alexandria database"}, "ground_state": {"method": "r²SCAN", "program": "dft", "energy_above_hull_meV_per_atom": 55, "magnetic_order": "antiferromagnetic"}, "notes_on_the_results": {"notes": ["Every transition is moved up by 1.22 eV, which makes the least direct gap 2.99 eV, as in HSE06. The band gap in HSE06 is 2.66 eV, and without phonons nothing is absorbed between the two.", "The transition across r²SCAN's least direct gap is weak: its Kane energy 2|p|²/m is 0.02 eV, as a mean over polarisations. That is summed over the 2 transitions within about 0.03 eV of the lowest. The first transition at that point whose mean Kane energy is 1 eV or more lies 2.35 eV higher.", "Direct absorption that is under 1 per μm, but can still matter in a thick piece, begins at the least direct gap of 2.99 eV.", "The polarisations' onsets lie close together: their spread, from where one reaches 1 per μm to where all do, is 0.02 eV.", "Up to 10 eV, the mean ε₂, smoothed by 0.1 eV, has peaks of 3.7 at 3.7 eV, 4.2 at 6.0 eV, 5.6 at 6.9 eV and 8.9 at 8.6 eV.", "Sunlight (AM1.5G) offers 4.4 mA/cm² above the band gap of 2.66 eV, of which a film 500 nm thick on a mirror, with no reflection at its front, absorbs 0.4 by direct transitions. With only the radiative loss of a perfect absorber with that gap, a film's efficiency would be 0.9%. With so indirect a gap a real film also absorbs with a phonon's help, as silicon does, and could be far more efficient.", "The order of its spins splits polarisations that the given structure makes alike, so the spread of the onsets is unsure, and the birefringence may owe something to that order.", "The remaining notes are on the crystal's structure and ground state.", "Without a U, the gap in r²SCAN of a compound with moments on an open d shell can be several times too narrow."]}, "run_times": {"this_property": ["HSE06 single point with band energies (20 atoms, 32 k-points, bands at 1 k-point, spin-polarised): 36 s on 16 vCPUs (Intel Xeon).", "r²SCAN single point with independent-particle optics (20 atoms, 108 k-points, 203 bands, k·p interpolation between the k-points, spin-polarised): 4.9 min on 4 vCPUs (Intel Xeon).", "r²SCAN single point with independent-particle optics (20 atoms, 108 k-points, 1 k-point for the optics, 84 empty bands, spin-polarised): 43 s on 16 vCPUs (Intel Xeon).", "Together these used 41 vCPU-minutes."]}}